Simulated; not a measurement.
{"formula": "Cu2CdB2O6", "space_group": "P2_1/c", "property": "a calculation that gave no result", "of": {"calculation": "magnetocrystalline anisotropy", "settings": {"functional": "r2SCAN", "self-consistent": false}}, "method": {"name": "magnetocrystalline anisotropy, for the crystal as relaxed in r²SCAN+U (U = 3 eV on Cu)", "program": "dft"}, "notes": ["The remaining notes are on the crystal's structure and ground state.", "In our tests on ten oxides and oxychlorides of divalent Cu, the gap in r²SCAN with a U missed measured ones by 0.4 eV on average, and was from 1.0 too narrow to 0.4 too wide.", "r²SCAN+U can choose the wrong magnetic order, or give one to a crystal that really has none."], "structure": {"cell": {"a": 3.433, "b": 15.15, "c": 9.311, "beta": 93.15}, "sites": [["Cu", "4e", 0.1892, 0.2471, 0.1297], ["Cu", "4e", 0.1887, 0.0399, 0.6333], ["Cd", "4e", 0.2931, 0.6314, 0.6149], ["B", "4e", 0.2961, 0.6527, 0.0802], ["B", "4e", 0.3864, 0.089, 0.1865], ["O", "4e", 0.1635, 0.5733, 0.0317], ["O", "4e", 0.1872, 0.1493, 0.7341], ["O", "4e", 0.2142, 0.124, 0.0629], ["O", "4e", 0.2526, 0.7298, 0.0069], ["O", "4e", 0.4414, 0.0037, 0.2165], ["O", "4e", 0.4966, 0.6579, 0.2166]], "relaxed_in": "r²SCAN+U (U = 3 eV on Cu)", "starting_structure": "a measured one from the Crystallography Open Database"}, "ground_state": {"method": "r²SCAN+U", "program": "dft", "energy_above_hull_meV_per_atom": 18, "magnetic_order": "antiferromagnetic"}, "notes_on_the_results": {"notes": ["The anisotropy is not settled, since spin–orbit coupling cants the spins or mixes the levels too strongly for second variation to hold. Second variation gives K = 0.120 MJ/m³, which isn't given as a value. Spin–orbit coupling is added to the collinear state by second variation. In r²SCAN the spin moments within atomic spheres are Cu1 ±0.66, Cu2 ±0.67, O2 ±0.19, O3 ±0.05, O4 ±0.07, O5 ±0.06 μB. This calculation leaves out the U, so its moments and gap differ from the ground state's. Without spin–orbit coupling, and on a rough k-mesh, the gap is about 1.4 eV. The finest k-mesh has 192 points, with 258 empty bands and a smearing of 0.05 eV."]}, "run_times": {"this_calculation": ["r²SCAN single point with force-theorem magnetic anisotropy, 2 runs (44 atoms, 24 k-points, spin-polarised): 3.5 min and 11 min (192-point k-mesh for the non-self-consistent bands) on 16 vCPUs (AMD EPYC).", "pymatgen, Ewald sums of magnetic dipoles: 1 s on 4 vCPUs (AMD EPYC).", "Together these used 3.9 vCPU-hours."]}}